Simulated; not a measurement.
{"formula": "BaYCuSeS2", "space_group": "Cmcm", "property": "lattice thermal conductivity", "of": {"temperature_K": 300}, "method": {"name": "harmonic phonons by finite displacements in r²SCAN", "program": "Our DFT code for the forces and phonopy 4.13 for the interpolation, with our own scripts for the force constants and sums", "known_error": "In our tests of r²SCAN, 11 of 136 crystals with a measured structure had an imaginary mode, and in 7 crystals whose lowest mode was at 20i to 73i cm⁻¹, VASP's lay within 9 cm⁻¹ of it."}, "notes": ["Wavevectors q are in the reciprocal axes of the conventional cell. After ≡ comes the shortest equivalent one.", "The remaining notes are on the crystal's structure and ground state.", "r²SCAN puts Cu's and Ag's filled d levels too high, so such a compound's gap is typically 0.6 to 1.1 eV too narrow, and can close."], "structure": {"cell": {"a": 4.056, "b": 13.781, "c": 10.526}, "sites": [["Ba", "4c", 0, 0.2439, 0.25], ["Y", "4a", 0, 0, 0], ["Cu", "4c", 0, 0.532, 0.25], ["Se", "4c", 0, 0.9259, 0.25], ["S", "8f", 0, 0.3732, 0.5679]], "relaxed_in": "r²SCAN", "starting_structure": "a calculated one from the Open Quantum Materials Database"}, "values": {"conductivity_W_per_m_K": null}, "ground_state": {"method": "r²SCAN", "program": "our DFT code", "energy_above_hull_meV_per_atom": 21, "magnetic_order": "none"}, "notes_on_the_results": {"notes": ["No conductivity was calculated, since the Boltzmann equation needs every phonon to be real.", "There are imaginary modes at 1 of the 6 wavevectors that were calculated. The lowest calculated mode is 25i cm⁻¹ at the zone-boundary point q = (1, 0, 0) ≡ (0, 1, 0). It has 40% of its kinetic energy on Ba, 20% on Y, 16% on S, 12% on Se and 11% on Cu, and moves the atoms mostly along c. So the crystal would probably distort at 0 K, unless zero-point motion prevents it. Heat can make such a structure stable, which harmonic phonons can't show."]}, "run_times": {"this_property": ["Our DFT code, r²SCAN single point (12 atoms, 96 k-points): 20 s on 4 vCPUs (AMD EPYC).", "Our DFT code, r²SCAN single point, 55 runs: from 13 s (12 atoms, 96 k-points) to 41 s (24 atoms, 48 k-points) on 16 vCPUs, summing to 22 min.", "Our DFT code, r²SCAN DFPT permittivity and Born charges with their ground state (12 atoms, 96 k-points, further k-points of its own for the field's response): 32 s on 16 vCPUs (AMD EPYC).", "phonopy, phonon spectrum and thermal properties from given force constants (12 atoms): 3 s on 4 vCPUs (AMD EPYC).", "phonopy, phonon density of states from given force constants (12 atoms): 2 s on 4 vCPUs (AMD EPYC).", "Together these used 6.1 vCPU-hours."]}}